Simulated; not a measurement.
{"what": "Modifying a surface, as before an etch: added Cl, on bare NbN(100)", "coverage": "1 Cl atom in the cell, which is 1.3 per nm², or 1/8 for each (1×1) cell of the unreconstructed face", "series": "The coverage changes, through 1, 2, 4, 6, 8, 12 and 16 in the cell.", "method": "Plane-wave PAW DFT in our DFT code, with a smooth cutoff centred on 570 eV, a shifted 4×4 mesh, a dipole correction, and Gaussian smearing of 0.2 eV, extrapolated to zero. Slabs and gases were relaxed in r²SCAN+rVV10. RPBE and rev-vdW-DF2 are single points on the r²SCAN+rVV10 structures and lattice, and of those only rev-vdW-DF2 has dispersion. The cell keeps the untreated lattice, so a modified layer can be strained. Energies have no zero-point, thermal or spin–orbit terms, and none is a barrier. Each slab's energy had a search for lower electronic states, spin-polarised ones included. Each gas is the lowest of a few shapes, in each functional's own lowest spin, which needn't be the measured ground state.", "starting_surface": "Nb₃₂N₃₂, over 77.5 Å². The slab was cut from the bulk crystal, with 4 atomic layers. The lowest 2 are held at the bulk's places.", "search": "Basin hopping with short anneals, on the learned potentials PET-MAD-XS and PET-MAD-S (1.6), which have no spin, tried 6,165 structures, with the added atoms on the surface, in its bonds and beneath it. The lowest structures with other added elements were also tried here, first on a learned potential. The surface's own atoms could move, but none was added or lost. A structure didn't count if a molecule had come off, if two like added atoms had bonded, if one lay among the held atoms, or if it stood over 6 Å above the starting top. DFT calculated 1 of them and relaxed 1, with PET-MAD-S choosing the optimiser's steps. DFT ranked them without spin, apart from the few that had a search for lower states. The lowest in this cell needn't be the real surface's form, nor one that it can reach.", "known_errors": "This surface's values haven't been checked against measurements. On elemental metals, r²SCAN+rVV10 overbound 14 measured adatoms by a mean 12% of their bonds (0.41 eV), and RPBE erred by 5%. Against nine measured enthalpies of reactions among main-group gases, the bare electronic energies were off by a mean 2% (0.16 eV) in r²SCAN+rVV10, 8% in RPBE, 5% in rev-vdW-DF2 and 2% in HSE06. Against four of tungsten's fluorides, which also lack spin–orbit coupling, r²SCAN+rVV10 overbound by a mean 7% (0.9 eV). Removal energies haven't been checked against measurements, and aren't etch rates. They can jump by several eV between coverages, with how well the hole heals. Of about 1,600 whose remaining atoms another calculation also reached, a fifth were over 10% lower with the rest in its lowest known form. RPBE's removal energies can be far below the others'. In one test each on Si, TiN and HfO₂, relaxing the slabs in RPBE at its own volume raised them by 1, 5 and 19% (up to 0.65 eV), which closed under a fifth of that difference. A second search, twice as hard and from another seed, ended over 0.05 eV a cell above or below the first in 3 of 78 plain overlayers, and in 33 of 76 rebuilt layers. Those 33 differed by a median 3% of the mean reaction energy (0.04 eV), and four by over 10%. On the same structures and one k-point, VASP differed from our DFT code by a mean 0.7% in both 173 reaction energies (0.01 eV) and 100 removal energies (0.03 eV).", "lowest_structure_in_r²SCAN+rVV10": "The added atoms lie on the surface, and break none of its back bonds.", "reaction_energies_eV (negative is downhill)": [{"reaction": "1/2 Cl₂(g) → Cl(surface)", "mean_from_the_starting_surface": {"r²SCAN+rVV10": -2.82, "RPBE": -2.21, "rev-vdW-DF2": -2.51}, "methods_on_its_sign": "they agree"}, {"reaction": "Cl(g) → Cl(surface)", "mean_from_the_starting_surface": {"r²SCAN+rVV10": -4.12, "RPBE": -3.5, "rev-vdW-DF2": -3.93}, "methods_on_its_sign": "they agree"}, {"reaction": "HCl(g) → Cl(surface) + 1/2 H₂(g)", "mean_from_the_starting_surface": {"r²SCAN+rVV10": -1.85, "RPBE": -1.3, "rev-vdW-DF2": -1.65}, "methods_on_its_sign": "they agree"}], "taking_off_an_atom": {"about": "The energy to take one atom of the surface into the gas, alone or with ligands from within 5 Å. PET-MAD-S ranked up to 12 unlike atoms that have enough within that reach, mostly with only their own and the nearest others, and DFT relaxed what the easiest of those left behind. That had no further search, so each value is an upper bound on its reaction's energy in this cell. A lone atom was taken from a modified site. Bonds and moves are net changes, since a like atom can drop into the hole. Only these products were tried.", "from_this_surface": [{"leaves_as": "NbCl(g)", "its_unpaired_electrons_in_r²SCAN+rVV10": 4, "energy_eV": {"r²SCAN+rVV10": 8.17, "RPBE": 6.99, "rev-vdW-DF2": 8.64}, "methods_on_the_sign": "they agree", "bonds_cut": {"Nb–N": 5}, "its_ligands": "It had 1 of its 1 ligand already.", "atoms_tried": 2, "largest_move_of_the_rest_Å": 0.22}], "from_the_starting_surface": [{"leaves_as": "Nb(g)", "its_unpaired_electrons_in_r²SCAN+rVV10": 5, "energy_eV": {"r²SCAN+rVV10": 8.64, "RPBE": 7.92, "rev-vdW-DF2": 9.38}, "methods_on_the_sign": "they agree", "bonds_cut": {"Nb–N": 5}, "atoms_tried": 1, "largest_move_of_the_rest_Å": 0.2}]}, "the_modified_layer": {"about": "All in r²SCAN+rVV10, as means over each group. For the surface's own atoms, two numbers are the values before and after the modification. Bonds are judged by distance. A back bond joins two of the starting surface's atoms, other than H and terminal groups, and counts as broken once it's 25% longer or another atom has gone into it. ICOHP (more negative for a stronger covalent bond, and not a bond energy) and the bond order ICOBI come from our DFT code's own, still provisional projection, and compare only between bonds of the same elements. Bader's charges are left out where their basins are in doubt. Löwdin's depend on the projection, and show only trends.", "added_atoms": [{"atoms": "1 Cl, bonded to 1 Nb", "height_over_those_Å": 2.43, "Bader_charge_e": -0.69, "Löwdin_charge_e": -0.45, "Cl–Nb": {"length_Å": 2.433, "ICOHP_eV": -4.06, "ICOBI": 0.65}}], "lowest_and_highest_added_atom_over_the_starting_top_Å": [2.29, 2.29], "mean_distance_to_the_nearest_like_added_atom_Å": {"Cl": 8.81}, "the_surface's_atoms": [{"atoms": "1 Nb, bonded to 1 Cl of the added atoms", "rise_Å": 0.17, "Bader_charge_e": [1.81, 2.0], "change_of_Löwdin_charge_e": 0.06, "back_bonds_an_atom": {"before": 5.0, "kept": 5.0}, "kept_back_bonds": {"to": "N", "length_Å": [2.19, 2.226], "ICOHP_eV": [-3.76, -3.39], "ICOBI": [0.57, 0.496]}}], "broken_back_bonds_in_the_cell": 0}, "levels_eV": {"work_function_before_and_after": {"r²SCAN+rVV10": [3.18, 4.33], "RPBE": [3.0, 4.16], "rev-vdW-DF2": [3.56, 4.62]}, "its_change": {"r²SCAN+rVV10": 1.16, "RPBE": 1.15, "rev-vdW-DF2": 1.06}}, "other_structures": {"others_that_r²SCAN+rVV10_relaxed_to_within_0.01_to_0.2_eV_a_cell": 0}, "structure": {"about": "Relaxed in r²SCAN+rVV10, in Cartesian Å, and without its 32 deepest atoms.", "cell": [[8.805, 0.0, 0.0], [0.0, 8.805, 0.0], [0.0, 0.0, 26.0]], "added": ["Cl 4.37 4.41 11.05"], "others": ["N 2.19 0.02 8.76", "N 0.01 6.59 8.76", "N 0.01 2.19 8.74", "N 6.60 0.01 8.74", "N 4.43 2.17 8.73", "N 6.62 4.42 8.69", "N 2.18 4.42 8.68", "N 4.41 6.62 8.65", "Nb 4.37 4.34 8.62", "Nb 8.79 8.77 8.46", "Nb 2.23 2.22 8.46", "Nb 4.37 0.03 8.46", "Nb 6.64 2.23 8.45", "Nb 6.64 6.63 8.45", "Nb 8.80 4.39 8.45", "Nb 2.22 6.65 8.45", "Nb 2.32 8.67 6.48", "Nb 4.28 2.33 6.48", "Nb 8.68 6.71 6.47", "Nb 8.68 2.32 6.47", "Nb 6.69 4.27 6.47", "Nb 6.72 8.68 6.47", "Nb 2.33 4.28 6.46", "Nb 4.27 6.70 6.45", "N 4.51 4.51 6.41", "N 0.12 0.11 6.40", "N 4.52 0.10 6.40", "N 2.08 2.07 6.40", "N 0.10 4.52 6.40", "N 6.47 2.07 6.39", "N 6.48 6.48 6.39", "N 2.07 6.47 6.39"]}, "run_times": ["r²SCAN+rVV10 relaxation of the starting surface in our DFT code, with other functionals' single points (64 atoms): 2,398 s on 16 vCPUs (Intel Xeon).", "r²SCAN+rVV10 relaxations of a gas in our DFT code, with other functionals' single points, 6 runs (1 to 2 atoms): 29 to 2,708 s each on 8 vCPUs (AMD EPYC, AMD EPYC 9755).", "relaxations with the treatment undone, on the learned potential PET-MAD-S (1.6): 19 s on 32 vCPUs (Intel Xeon 6975P-C).", "r²SCAN+rVV10 relaxations of the surfaces that products leave behind, in our DFT code, with other functionals' single points, 2 runs (63 atoms): 1,122 to 1,431 s each on 32 vCPUs (AMD EPYC 9755, Intel Xeon 6975P-C).", "basin hopping on the learned potentials PET-MAD-XS and PET-MAD-S (1.6), 2 runs (65 atoms): 478 to 567 s each on 16 vCPUs (AMD EPYC).", "r²SCAN+rVV10 relaxations of a coverage's candidates in our DFT code, with other functionals' single points (65 atoms): 1,319 s on 32 vCPUs (AMD EPYC 9755).", "relaxations with a learned potential, and not DFT, 2 runs (65 atoms): 1 s each on one shared H100.", "a look for atoms to remove, on the learned potential PET-MAD-S (1.6): 20 s on 32 vCPUs (AMD EPYC 9755)."]}